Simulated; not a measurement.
{"formula": "K6HBr3Cl2", "space_group": "C2/m", "property": "relaxed structure and formation energy", "method": {"name": "r²SCAN+rVV10", "program": "dft"}, "notes": ["A learned potential took the relaxation's first steps, and DFT finished it. No distortion of lower symmetry was looked for, except any that an order of spins or orbitals brings, so the crystal may be unstable against one.", "The hull is built from a list of measured and predicted phases of these elements, in the same method. Most of those were relaxed by a learned potential and then loosely by DFT, which in a few left the potential's cell as it was.", "A label such as K1 counts that element's sites, in the structure's order.", "The formation energy is relative to bcc K, H₂ molecules, solid Br₂ and Cl₂ molecules.", "Our list of phases has no other structure of this formula, so none was compared.", "The gap in r²SCAN+rVV10 is typically 20 to 30% too narrow, by our tests."], "values": {"formation_energy_eV_per_atom": -1.789, "energy_above_hull_meV_per_atom": 15, "cohesive_energy_eV_per_atom": 3.03, "band_gap_eV": 4.43, "gap_is_direct": false, "least_direct_gap_eV": 4.58, "density_g_per_cm3": 2.4, "volume_Å3_per_atom": 31.53, "magnetic_order": "none", "dimensions_of_bonding": 3, "is_polar": false, "nearest_neighbours_Å": {"K–H": 3.0, "K–Cl": 3.12, "K–Br": 3.21}, "neighbours": {"K1": "1 H at 3.02 Å, 2 Cl at 3.12 Å and 3 Br (2 at 3.23 and 1 at 3.31 Å) [KHCl₂Br₃ octahedron, uneven bonds, angles 87 to 93°]", "K2": "1 H at 3.00 Å, 2 Cl at 3.12 Å and 3 Br (2 at 3.21 and 1 at 3.28 Å) [KHCl₂Br₃ octahedron, uneven bonds, angles 86 to 94°]", "H": "6 K (4 at 3.00 and 2 at 3.02 Å)", "Br1": "6 K (4 at 3.21 and 2 at 3.31 Å)", "Br2": "6 K (2 at 3.21, 2 at 3.23 and 2 at 3.28 Å)", "Cl": "6 K at 3.12 Å"}, "lowest_mixture_of_other_formulas": [{"formula": "KBr", "space_group": "Fm-3m", "share_of_atoms": 0.5, "formation_energy_eV_per_atom": -1.979, "structure_is_from": "the Materials Project"}, {"formula": "KCl", "space_group": "Fm-3m", "share_of_atoms": 0.333, "formation_energy_eV_per_atom": -2.288, "structure_is_from": "the Materials Project"}, {"formula": "KH", "space_group": "Fm-3m", "share_of_atoms": 0.167, "formation_energy_eV_per_atom": -0.309, "structure_is_from": "the Materials Project"}], "energy_above_that_mixture_meV_per_atom": 15}, "structure": {"cell": {"a": 7.735, "b": 13.389, "c": 7.749, "beta": 109.47}, "sites": [["K", "4i", 0.2441, 0, 0.7672], ["K", "8j", 0.2375, 0.1608, 0.2305], ["H", "2a", 0, 0, 0], ["Br", "2d", 0, 0.5, 0.5], ["Br", "4h", 0, 0.1703, 0.5], ["Cl", "4g", 0, 0.3339, 0]], "relaxed_in": "r²SCAN+rVV10", "before_relaxation": {"source": "a calculated one from the Alexandria database", "space_group": "C2/m", "cell": {"a": 7.901, "b": 13.679, "c": 7.924, "beta": 109.43}, "sites": [["K", "4i", 0.2441, 0, 0.7675], ["K", "8j", 0.2383, 0.1609, 0.2321], ["H", "2a", 0, 0, 0], ["Br", "2d", 0, 0.5, 0.5], ["Br", "4h", 0, 0.1689, 0.5], ["Cl", "4g", 0, 0.3336, 0]]}}, "notes_on_the_results": {"notes": ["No moments survive from a start with parallel spins.", "The band gap is indirect, from the zone-boundary point k = (0, 0, 0.5) to Γ. The least direct gap lies at Γ. Here k is in the reciprocal axes of the conventional cell."], "on_the_method": {"known_error": "On compounds with a large volume per atom in our tests, it missed measured formation enthalpies by 0.06 eV per atom and volumes by 1.7% on average. Its competing phases and elements may have used any of our builds. Put on one zero, their energies agreed within 0.13 meV per atom in nine of ten, but about one magnetic run in fifty ended in another state."}}, "run_times": {"relaxation_and_ground_state": ["The learned potential PET-MAD, first guess at the structure, which DFT may not use (12 atoms): 14 s on 4 vCPUs (Intel Xeon).", "r²SCAN+rVV10 single point (12 atoms, 3×3×3 k-mesh, spin-polarised): 14 s on 4 vCPUs (Intel Xeon).", "r²SCAN+rVV10 relaxation, 2 runs (12 atoms): 7 s (3×3×3 k-mesh, 5 steps) and 12 s (96 k-points, 2 steps) on 16 vCPUs (Intel Xeon).", "r²SCAN+rVV10 single point with band energies, 2 runs (12 atoms, 3×3×3 k-mesh): 6 s (bands at 27 k-points) and 7 s (bands at 81 k-points) on 16 vCPUs (Intel Xeon).", "Together these used 10 vCPU-minutes."]}}